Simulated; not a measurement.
{"formula": "CaF2", "space_group": "Fm-3m", "property": "the optical frequencies, with the atoms that move in each", "method": {"name": "lattice dynamics at Γ, starting from the crystal as relaxed in PBEsol", "program": "our DFT code", "run_in": "PBEsol", "as_run": ["Our DFT code calculated the vibrations at Γ by perturbation theory in PBEsol, for the relaxed crystal."], "in_general": "The harmonic frequencies at the zone centre of the primitive cell are calculated in the ground state's own method and magnetic order, for a metal or an insulator. They leave out the longitudinal shift, anharmonicity and the rest of the zone, so they can't show that a crystal is stable. Against 15 or more crystals' measurements, r²SCAN's and HSE06's highest frequency was typically 2 or 3% off, more if soft. Our DFT code gives the force constants, or VASP the forces on displaced atoms, from which our own scripts take them. The scripts impose the crystal's symmetry and the acoustic sum rule, and find the modes."}, "notes": ["Our DFT code calculated the vibrations at Γ by perturbation theory in PBEsol, for the relaxed crystal."], "values": {"lowest_optical_vibration_at_Γ_in_cm⁻¹": 249, "highest_vibration_at_Γ_without_the_longitudinal_shift_in_cm⁻¹": 319}, "structure": {"cell": {"a": 5.42}, "sites": [["Ca", "4a", 0, 0, 0], ["F", "8c", 0.25, 0.25, 0.25]], "relaxed_in": "PBEsol", "starting_structure": "a measured one from the Crystallography Open Database"}, "notes_on_the_results": {"notes": ["Optical vibrations at Γ in cm⁻¹, each with the element that has the largest share of its kinetic energy: 249 (×3, 51% F), 319 (×3, 100% F). In a polar crystal these are the transverse frequencies.", "Each element's frequency in cm⁻¹, if one of its atoms moved in every primitive cell, all in step, with the other atoms held, as a root mean square over sites and directions: Ca 174 and F 258. That leaves out the forces between an atom and its own copies, the nearest 3.8 Å away, so an atom that moved alone could be far faster. The root mean square of all the frequencies at Γ, with the three acoustic ones as zero, is 234 cm⁻¹."]}, "run_times": {"this_calculation": ["Our DFT code, PBEsol DFPT Γ-point phonons with their ground state (3 atoms, 6×6×6 k-mesh): 15 s on 4 vCPUs (Intel Xeon)."]}}